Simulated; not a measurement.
{"formula": "Cu3PdCl8", "space_group": "C2/m", "property": "effective masses", "method": {"name": "r²SCAN+rVV10 without spin–orbit coupling or phonons, as the bare bands' conductivity masses, averaged over each edge's carriers at 300 K", "program": "The DFT code and BoltzTraP2 26.3.1"}, "notes": ["A carrier's mass is the harmonic mean over directions.", "The distance to the next band is the least at one k-point, among the states within 0.1 eV of the edge.", "The masses are averaged over magnetic domains.", "The moments are held in their order, which a real crystal may have lost at 300 K. Another order, even of nearly the same energy, can halve or double a heavy mass.", "Values are capped at 50 mₑ. A heavier mass is only rough, and the interpolation's noise can make it far too light.", "The remaining notes are on the crystal's structure and ground state.", "r²SCAN binds monovalent Cu in halides too weakly against divalent Cu and the metal, by 0.3 to 0.5 eV for each Cu atom in our tests against measurement. So it makes the real CuCl, CuBr and CuI unstable, and halides with less Cu too stable.", "Without a U, the gap in r²SCAN+rVV10 of a compound with moments on an open d shell can be several times too narrow.", "r²SCAN+rVV10 can choose the wrong magnetic order, or give one to a crystal that really has none."], "caution": "Some of these results are doubtful; see the notes after them.", "values": {"electron_mass_mₑ": 17, "electron_masses_by_direction_mₑ": {"along b": 6.8, "along c": 32, "normal to the bc plane": "over 50"}, "electron_density_of_states_mass_mₑ": 17, "effective_density_of_conduction_states_at_300_K_per_cm3": 1.8e+21, "distance_to_the_next_conduction_band_of_its_spin_eV": 0.21, "hole_mass_mₑ": 4.3, "hole_masses_by_direction_mₑ": {"at 18° from the normal to the bc plane": 2.1, "along b": 8.3, "at 18° from c": 10}, "hole_density_of_states_mass_mₑ": 4.1, "effective_density_of_valence_states_at_300_K_per_cm3": 2.1e+20, "distance_to_the_next_valence_band_of_its_spin_eV": 0.03}, "structure": {"cell": {"a": 13.305, "b": 6.611, "c": 6.728, "beta": 117.06}, "sites": [["Cu", "2a", 0, 0, 0], ["Cu", "4f", 0.25, 0.25, 0.5], ["Pd", "2b", 0, 0.5, 0], ["Cl", "4i", 0.2296, 0, 0.7094], ["Cl", "4i", 0.2532, 0, 0.2685], ["Cl", "8j", -0.0028, 0.2469, 0.233]], "relaxed_in": "r²SCAN+rVV10", "starting_structure": "a calculated one from the Alexandria database"}, "ground_state": {"method": "r²SCAN+rVV10", "program": "dft", "energy_above_hull_meV_per_atom": 15, "magnetic_order": "antiferromagnetic"}, "notes_on_the_results": {"notes": ["Electrons: 6.84 mₑ along b, 32.4 along c and 6000 normal to the bc plane, with a harmonic mean of 16.9. Their density-of-states mass, with all bands and valleys, is 17.2 mₑ. At the edge's own wavevector, the next band of its spin lies 0.27 eV higher. Among the states within 0.1 eV of the edge, that vertical distance falls to about 0.21 eV.", "The gap of these bands, 0.57 eV, is well under HSE06's, 2.32, but HSE06 can overstate the gaps of such compounds, so either may be the nearer.", "The magnetic cell is twice as large as the crystal's primitive cell. That folds the bands, so the next band can be the same one, brought from another wavevector.", "The remaining notes are on the crystal's structure and ground state.", "In its magnetic order, a distortion shifts atoms by up to 0.01 Å, which is averaged out in the structure that is given."], "on_the_method": {"known_error": "We have no test on magnets or on bands as narrow as its electrons' and holes', whose masses depend strongly on the functional, and whose real carriers often hop as small polarons."}}, "run_times": {"this_property": ["r²SCAN+rVV10 single point with band energies, 8 runs (24 atoms, 72 k-points, spin-polarised): from 96 s to 6.4 min (both of those: bands at 160 k-points) on 16 vCPUs, summing to 24 min.", "BoltzTraP2, band interpolation and Boltzmann transport (24 atoms, 18 bands, 466 irreducible k-points): 6 s on 4 vCPUs (AMD EPYC).", "Together these used 6.4 vCPU-hours."]}}